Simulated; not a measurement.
{"material": "amorphous Ti₀.₉Sr₀.₁O₁.₉ on GaN", "family": "amorphous insulators on GaN and silicon carbide", "design": {"channel": "GaN", "host": "Ti", "guest": "Sr", "share": 0.1, "nitrogen": 0}, "what": "one cell of amorphous Ti₀.₉Sr₀.₁O₁.₉", "formula": "Sr4Ti32O68", "method": "Quenched from the melt with the learned potential PET-MAD, which also gave the vibrations, and relaxed with its cell in r²SCAN (our DFT code). The gap with vibrations is from one snapshot, so its difference from the gap at rest is noisy. A gap is at Γ. It passes over one filled level for every 20 anions, and up to as many empty ones that are spread over fewer than ten atoms. The number of empty levels that are passed over is 1 in r²SCAN, 1 in HSE06, and in dielectric-dependent PBE0 1 at rest and 0 in the snapshot. So those four gaps may not all end on the same level. With no empty level passed over in each, and the same filled ones, the gaps would be 3.28, 4.53, 5.07 and 4.91 eV. Our DFT code is version 0.2.0, and VASP is version 6.6.1, in our patched build r10. PET-MAD gives forces in two ways, as the gradient of its energy and by a quicker direct prediction, which needn't agree with it. This cell was quenched with the gradient, and the glasses in the method's own check against measurements with the direct forces. The optical permittivity is from r²SCAN in VASP.", "check_against_measurements": {"summary": "Barriers for holes were compared with 18 photoemission values from three groups, mostly of simple oxides on GaN. A change of insulator within one group's values was 0.63 eV off, against 1.03 eV for predicting no change, but among the metal oxides alone it was hardly better than predicting no change. Barriers for electrons failed the same check (1.6 eV off, no better than no change), and oxynitrides, the interface's own dipole and the other properties are unchecked.", "properties": {"barrier for holes": {"bar": "missed, with an error in a change of 0.63 eV, where 0.5 was allowed and predicting no change gives 1.03", "least_change_taken_as_resolved": "0.65 eV"}}, "failed": {"barrier for electrons": "an error in a change of 1.63 eV, against a bar of 0.50 and 1.60 for predicting no change"}}, "known_limit": "Against 12 measured cases on GaN and SiC, ten of this method's conduction edges were within about 0.8 eV, as often high as low. MgO's was about 3 eV too low, and that of an oxide of Al and Ti 1.5 eV too high. So a change in the barrier for electrons between insulators was no better than predicting none.", "caveats": ["By our own rule, a cell is partly crystallised if its cations' strongest Bragg peak is over half a perfect crystal's. Glassy ones have 0.15 to 0.4 of it, and some lie between.", "The hybrid's gaps of these glasses can miss those of real films by about 2 eV either way. Silica's is 9.9 eV against a measured 8.9 (Afanas'ev and Stesmans, 2000), and MgO's barriers on GaN are 2.3 eV for holes and 0.1 for electrons, against a measured 1.2 and 2.8 (Supardan and colleagues, 2019)."], "quench_ps": 14.4, "partly_crystallised": false, "density_g_cm3": 3.544, "optical_permittivity_zz": 4.421, "gap_ev": {"r2scan": 3.43, "hse06": 4.647, "dielectric_dependent_pbe0": 5.181, "dielectric_dependent_pbe0_with_vibrations": 4.913}, "cations": {"Sr": {"anions_around": 7.25, "median_bond_angstrom": 2.605}, "Ti": {"anions_around": 5.25, "median_bond_angstrom": 1.908}}, "largest_force_left_ev_angstrom": 0.057, "structure_from_learned_potential": {"lattice_angstrom": [[11.231, 0.0, 0.0], [0.0, 11.231, 0.0], [0.0, 0.0, 11.231]], "sites_fractional": [["O", 0.5451, 0.1874, 0.9678], ["O", 0.1975, 0.4186, 0.8799], ["Ti", 0.5505, 0.6531, 0.4211], ["O", 0.8626, 0.7966, 0.0965], ["Sr", 0.2418, 0.6011, 0.3295], ["Ti", 0.1177, 0.2387, 0.2958], ["O", 0.3074, 0.0186, 0.0483], ["O", 0.2286, 0.7435, 0.4942], ["Ti", 0.6126, 0.0289, 0.8964], ["O", 0.7954, 0.3339, 0.6879], ["O", 0.504, 0.3564, 0.7971], ["O", 0.842, 0.4648, 0.2044], ["Ti", 0.5815, 0.1623, 0.1343], ["O", 0.6096, 0.5413, 0.3163], ["O", 0.6303, 0.4468, 0.5766], ["Ti", 0.1739, 0.0758, 0.0828], ["Ti", 0.709, 0.8514, 0.0547], ["O", 0.194, 0.5175, 0.5593], ["Ti", 0.0132, 0.7994, 0.1381], ["O", 0.9192, 0.5996, 0.5778], ["Ti", 0.6278, 0.0386, 0.5618], ["O", 0.2758, 0.5234, 0.1083], ["Sr", 0.4216, 0.9231, 0.2047], ["Ti", 0.2344, 0.6785, 0.0464], ["O", 0.1281, 0.7015, 0.7305], ["Ti", 0.7341, 0.8544, 0.3553], ["O", 0.509, 0.8731, 0.8518], ["O", 0.7396, 0.922, 0.913], ["O", 0.0898, 0.7623, 0.9787], ["O", 0.3304, 0.5408, 0.7355], ["O", 0.3773, 0.3225, 0.9862], ["Ti", 0.1112, 0.0513, 0.7813], ["O", 0.8549, 0.7534, 0.7736], ["Ti", 0.4184, 0.2299, 0.8445], ["O", 0.6691, 0.013, 0.4079], ["O", 0.3764, 0.3729, 0.5945], ["Ti", 0.031, 0.4273, 0.8724], ["Ti", 0.5515, 0.3925, 0.9759], ["O", 0.0449, 0.0299, 0.4748], ["O", 0.9027, 0.8395, 0.5465], ["O", 0.9473, 0.3495, 0.5001], ["Ti", 0.952, 0.7133, 0.4408], ["Ti", 0.0123, 0.7306, 0.8355], ["O", 0.4348, 0.7513, 0.3589], ["Ti", 0.3654, 0.8399, 0.4861], ["O", 0.9393, 0.2976, 0.8877], ["O", 0.3466, 0.7081, 0.9343], ["Ti", 0.8639, 0.8896, 0.692], ["O", 0.169, 0.0791, 0.2665], ["O", 0.0067, 0.9195, 0.7766], ["O", 0.7222, 0.9707, 0.6694], ["O", 0.6248, 0.7297, 0.0012], ["Ti", 0.5049, 0.685, 0.8968], ["Ti", 0.7167, 0.3054, 0.5454], ["O", 0.0374, 0.1557, 0.6766], ["O", 0.2834, 0.2435, 0.7515], ["O", 0.7219, 0.3126, 0.3752], ["O", 0.4462, 0.5962, 0.5313], ["O", 0.1126, 0.4035, 0.2726], ["Ti", 0.2406, 0.4058, 0.7015], ["O", 0.9608, 0.5744, 0.8636], ["O", 0.0328, 0.576, 0.3922], ["O", 0.4855, 0.0859, 0.7785], ["Ti", 0.6954, 0.4195, 0.2543], ["Ti", 0.2336, 0.3838, 0.0416], ["O", 0.6449, 0.7709, 0.4742], ["O", 0.7314, 0.1343, 0.8473], ["O", 0.6507, 0.8419, 0.2267], ["O", 0.4771, 0.1351, 0.238], ["O", 0.7346, 0.1521, 0.199], ["Ti", 0.0229, 0.4839, 0.5397], ["O", 0.3194, 0.9644, 0.4144], ["Ti", 0.8013, 0.125, 0.3386], ["Sr", 0.7648, 0.5588, 0.7362], ["O", 0.0533, 0.4296, 0.0463], ["Ti", 0.4115, 0.9317, 0.7383], ["O", 0.4791, 0.9646, 0.5803], ["Ti", 0.4837, 0.4808, 0.6512], ["O", 0.6003, 0.3469, 0.1373], ["O", 0.1553, 0.24, 0.4531], ["O", 0.0436, 0.8185, 0.3202], ["Ti", 0.0034, 0.4912, 0.1904], ["O", 0.0687, 0.4146, 0.703], ["O", 0.9641, 0.1799, 0.3135], ["Ti", 0.9972, 0.1841, 0.5246], ["O", 0.8634, 0.9712, 0.3119], ["O", 0.3661, 0.7885, 0.6617], ["O", 0.0666, 0.6374, 0.1627], ["O", 0.268, 0.7657, 0.1654], ["O", 0.5547, 0.6101, 0.7622], ["O", 0.5967, 0.9948, 0.0623], ["O", 0.5075, 0.538, 0.9856], ["Sr", 0.344, 0.1578, 0.5325], ["O", 0.5936, 0.1988, 0.5682], ["O", 0.0521, 0.9564, 0.1318], ["Ti", 0.7876, 0.2802, 0.8399], ["O", 0.7058, 0.4015, 0.913], ["O", 0.1907, 0.2452, 0.128], ["O", 0.1106, 0.1022, 0.9283], ["Ti", 0.2542, 0.6618, 0.6379], ["O", 0.2594, 0.9951, 0.7389], ["O", 0.8303, 0.716, 0.3455], ["Ti", 0.0379, 0.9841, 0.3229], ["O", 0.8245, 0.1553, 0.5124]]}, "structure_after_r2scan": {"lattice_angstrom": [[11.28, 0.026, 0.275], [0.026, 11.295, -0.06], [0.275, -0.06, 10.93]], "sites_fractional": [["O", 0.5518, 0.1878, 0.9652], ["O", 0.1988, 0.4126, 0.8802], ["Ti", 0.5513, 0.6573, 0.4162], ["O", 0.8606, 0.7944, 0.0869], ["Sr", 0.252, 0.5977, 0.328], ["Ti", 0.1163, 0.2386, 0.2902], ["O", 0.3059, 0.0148, 0.0348], ["O", 0.2309, 0.7435, 0.4921], ["Ti", 0.6231, 0.031, 0.883], ["O", 0.7991, 0.3373, 0.6912], ["O", 0.5101, 0.359, 0.7927], ["O", 0.8489, 0.4619, 0.2096], ["Ti", 0.5853, 0.1608, 0.1346], ["O", 0.616, 0.5411, 0.3127], ["O", 0.6366, 0.4498, 0.5741], ["Ti", 0.1713, 0.0699, 0.0789], ["Ti", 0.708, 0.852, 0.0522], ["O", 0.1998, 0.5173, 0.5487], ["Ti", 0.0055, 0.7975, 0.1395], ["O", 0.9237, 0.6025, 0.584], ["Ti", 0.6111, 0.0413, 0.5789], ["O", 0.2743, 0.5265, 0.1052], ["Sr", 0.4217, 0.9164, 0.1877], ["Ti", 0.229, 0.6773, 0.0445], ["O", 0.1278, 0.6979, 0.7281], ["Ti", 0.7343, 0.8601, 0.365], ["O", 0.5032, 0.8671, 0.8499], ["O", 0.7478, 0.9162, 0.9012], ["O", 0.0904, 0.766, 0.9769], ["O", 0.3287, 0.5343, 0.7324], ["O", 0.3802, 0.3234, 0.9883], ["Ti", 0.0998, 0.0438, 0.7831], ["O", 0.8498, 0.7437, 0.783], ["Ti", 0.4249, 0.2313, 0.8401], ["O", 0.6728, 0.018, 0.4236], ["O", 0.3841, 0.3703, 0.5819], ["Ti", 0.0323, 0.4289, 0.8799], ["Ti", 0.5462, 0.3959, 0.9801], ["O", 0.0385, 0.0324, 0.4802], ["O", 0.8818, 0.8402, 0.5586], ["O", 0.9564, 0.3544, 0.4977], ["Ti", 0.9473, 0.7183, 0.4494], ["Ti", 0.0091, 0.7295, 0.8377], ["O", 0.4382, 0.7521, 0.3515], ["Ti", 0.3618, 0.8436, 0.4802], ["O", 0.9373, 0.3027, 0.8979], ["O", 0.3409, 0.7034, 0.9229], ["Ti", 0.8431, 0.8862, 0.7176], ["O", 0.171, 0.0779, 0.2645], ["O", 0.9935, 0.9143, 0.7802], ["O", 0.6966, 0.9679, 0.6886], ["O", 0.6154, 0.7371, 0.0071], ["Ti", 0.5009, 0.6902, 0.8942], ["Ti", 0.7192, 0.3044, 0.5493], ["O", 0.0369, 0.1597, 0.6862], ["O", 0.2946, 0.2447, 0.7517], ["O", 0.7228, 0.3087, 0.3745], ["O", 0.4448, 0.5955, 0.5266], ["O", 0.1272, 0.4033, 0.2708], ["Ti", 0.2444, 0.3992, 0.6946], ["O", 0.9621, 0.5743, 0.8718], ["O", 0.0307, 0.5764, 0.3846], ["O", 0.4934, 0.0808, 0.7751], ["Ti", 0.6994, 0.4158, 0.2534], ["Ti", 0.2295, 0.3848, 0.0439], ["O", 0.6373, 0.7745, 0.4797], ["O", 0.7462, 0.1321, 0.8462], ["O", 0.6563, 0.852, 0.2321], ["O", 0.4753, 0.1343, 0.2461], ["O", 0.7331, 0.1463, 0.1994], ["Ti", 0.0294, 0.4867, 0.5393], ["O", 0.317, 0.9616, 0.3989], ["Ti", 0.8048, 0.1262, 0.3412], ["Sr", 0.7617, 0.5551, 0.7426], ["O", 0.056, 0.432, 0.0542], ["Ti", 0.4034, 0.9311, 0.7426], ["O", 0.4627, 0.9713, 0.5735], ["Ti", 0.4856, 0.4782, 0.6464], ["O", 0.6, 0.3434, 0.1416], ["O", 0.1583, 0.2358, 0.4504], ["O", 0.0435, 0.8179, 0.3275], ["Ti", 0.0078, 0.4972, 0.2099], ["O", 0.0742, 0.4145, 0.7027], ["O", 0.9638, 0.1837, 0.3078], ["Ti", 0.0018, 0.1889, 0.5315], ["O", 0.867, 0.9725, 0.3162], ["O", 0.365, 0.7896, 0.6601], ["O", 0.0641, 0.6403, 0.1589], ["O", 0.2674, 0.764, 0.1642], ["O", 0.5514, 0.6117, 0.7572], ["O", 0.6009, 0.9958, 0.0559], ["O", 0.5074, 0.5421, 0.9898], ["Sr", 0.3701, 0.1665, 0.4603], ["O", 0.5943, 0.2035, 0.5745], ["O", 0.052, 0.9517, 0.1345], ["Ti", 0.7913, 0.2829, 0.8461], ["O", 0.7045, 0.404, 0.9176], ["O", 0.1876, 0.2386, 0.1196], ["O", 0.0948, 0.0981, 0.9323], ["Ti", 0.2602, 0.6588, 0.6356], ["O", 0.2511, 0.9881, 0.7545], ["O", 0.8326, 0.7214, 0.3485], ["Ti", 0.0407, 0.9813, 0.3259], ["O", 0.8302, 0.1639, 0.5151]]}, "run_times": ["r²SCAN and HSE06 on the channel's crystal in our DFT code (4 atoms): 11 s on 16 vCPUs (Intel Xeon).", "melt and quench of the insulator on the channel with PET-MAD, 10 runs (287 atoms): 1,360 to 2,589 s each on 16 vCPUs (AMD EPYC).", "r²SCAN relaxation of the stack in our DFT code, 10 runs (377 atoms): 445 to 1,117 s each on 16 vCPUs (AMD EPYC, Intel Xeon).", "melt, quench and vibrations of the glass with PET-MAD, on its energy's gradient, 6 runs (104 atoms): 3,593 to 3,742 s each on 4 vCPUs (AMD EPYC).", "r²SCAN relaxation of the glass in our DFT code, 6 runs (104 atoms): 168 to 814 s each on 16 vCPUs (AMD EPYC).", "levels of the glass in our DFT code, once with HSE06 and twice with dielectric-dependent PBE0, 6 runs (104 atoms): 226 to 487 s each on 16 vCPUs (AMD EPYC, Intel Xeon)."]}